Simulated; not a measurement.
{"formula": "Sr3SiO", "space_group": "Pnma", "property": "Raman spectrum", "method": {"name": "harmonic modes at Γ, from force constants by displacements in r²SCAN+rVV10, and Born charges and Raman tensors by perturbation theory in r²SCAN, with Placzek's formula for a powder's areas at 532 nm and 300 K, off resonance", "program": "The DFT code, with our own scripts for the modes, their symmetries and their areas", "known_error": "In our tests on 40 insulators, half of 110 measured Raman lines were met within 1.4%, and nine in ten within 7%."}, "notes": ["Strongest means of largest area. Widths aren't calculated, and a narrow line may stand taller."], "caution": "Some of these results are doubtful; see the notes after them.", "values": {"lines_allowed_by_symmetry": 24, "strongest_line_cm-1": null, "strongest_line_percent_of_area": null, "strongest_line_efficiency_1e-9_per_cm_per_sr": null, "total_efficiency_1e-9_per_cm_per_sr": null, "lines": [{"frequency_cm-1": 33, "symmetry": "B2g", "area_percent_of_strongest": null, "kinetic_energy_and_motion": "Sr 100%"}, {"frequency_cm-1": 36, "symmetry": "Ag", "area_percent_of_strongest": null, "kinetic_energy_and_motion": "Sr 98%"}, {"frequency_cm-1": 38, "symmetry": "B1g", "area_percent_of_strongest": null, "kinetic_energy_and_motion": "Sr 99%"}, {"frequency_cm-1": 54, "symmetry": "Ag", "area_percent_of_strongest": null, "kinetic_energy_and_motion": "Sr 95%"}, {"frequency_cm-1": 89, "symmetry": "Ag", "area_percent_of_strongest": null, "kinetic_energy_and_motion": "Sr 98%"}, {"frequency_cm-1": 93, "symmetry": "B1g", "area_percent_of_strongest": null, "kinetic_energy_and_motion": "Sr 97%"}, {"frequency_cm-1": 96, "symmetry": "B3g", "area_percent_of_strongest": null, "kinetic_energy_and_motion": "Sr 99%"}, {"frequency_cm-1": 98, "symmetry": "B2g", "area_percent_of_strongest": null, "kinetic_energy_and_motion": "Sr 89%"}, {"frequency_cm-1": 115, "symmetry": "B3g", "area_percent_of_strongest": null, "kinetic_energy_and_motion": "Sr 100%"}, {"frequency_cm-1": 116, "symmetry": "B1g", "area_percent_of_strongest": null, "kinetic_energy_and_motion": "Sr 100%"}, {"frequency_cm-1": 118, "symmetry": "Ag", "area_percent_of_strongest": null, "kinetic_energy_and_motion": "Sr 100%"}, {"frequency_cm-1": 139, "symmetry": "B2g", "area_percent_of_strongest": null, "kinetic_energy_and_motion": "Sr 91%"}, {"frequency_cm-1": 144, "symmetry": "B3g", "area_percent_of_strongest": null, "kinetic_energy_and_motion": "Sr 99%"}, {"frequency_cm-1": 146, "symmetry": "Ag", "area_percent_of_strongest": null, "kinetic_energy_and_motion": "Sr 88%"}, {"frequency_cm-1": 155, "symmetry": "B1g", "area_percent_of_strongest": null, "kinetic_energy_and_motion": "Sr 88%"}, {"frequency_cm-1": 156, "symmetry": "Ag", "area_percent_of_strongest": null, "kinetic_energy_and_motion": "Si 83%, Sr 17%"}, {"frequency_cm-1": 157, "symmetry": "B2g", "area_percent_of_strongest": null, "kinetic_energy_and_motion": "Sr 92%"}, {"frequency_cm-1": 167, "symmetry": "B2g", "area_percent_of_strongest": null, "kinetic_energy_and_motion": "Si 78%, Sr 22%"}, {"frequency_cm-1": 187, "symmetry": "B3g", "area_percent_of_strongest": null, "kinetic_energy_and_motion": "Si 98%"}, {"frequency_cm-1": 200, "symmetry": "B2g", "area_percent_of_strongest": null, "kinetic_energy_and_motion": "Si 86%"}, {"frequency_cm-1": 206, "symmetry": "Ag", "area_percent_of_strongest": null, "kinetic_energy_and_motion": "Si 96%"}, {"frequency_cm-1": 208, "symmetry": "B2g", "area_percent_of_strongest": null, "kinetic_energy_and_motion": "Sr 93%"}, {"frequency_cm-1": 228, "symmetry": "B3g", "area_percent_of_strongest": null, "kinetic_energy_and_motion": "Sr 100%"}, {"frequency_cm-1": 231, "symmetry": "B1g", "area_percent_of_strongest": null, "kinetic_energy_and_motion": "Si 83%, Sr 17%"}], "optical_modes_by_where_symmetry_allows_them": {"Raman": "7Ag + 5B1g + 7B2g + 5B3g", "infrared": "9B1u + 7B2u + 9B3u", "neither Raman nor infrared": "8Au"}, "mean_electronic_permittivity": 11.38}, "structure": {"cell": {"a": 7.099, "b": 10.046, "c": 7.103}, "sites": [["Sr", "4c", 0.0069, 0.25, 0.0559], ["Sr", "8d", 0.2237, 0.0289, 0.7234], ["Si", "4c", 0.4811, 0.25, -0.0042], ["O", "4a", 0, 0, 0]], "relaxed_in": "r²SCAN+rVV10", "starting_structure": "a measured one from the Crystallography Open Database"}, "ground_state": {"method": "r²SCAN+rVV10", "program": "dft", "energy_above_hull_meV_per_atom": 0, "magnetic_order": "none"}, "notes_on_the_results": {"notes": ["In r²SCAN+rVV10 the least direct gap is only 0.48 eV, under our limit of 0.7 eV, below which a response of third order depends strongly on the gap, and may not be converged. So the lines' areas are unsettled, and nothing that rests on them counts as a value.", "Its lines under 50 cm⁻¹ aren't counted among the strongest, in the shares or in the efficiencies. They lie close to the laser's own line, and their areas go nearly as the inverse square of an unsure frequency. As calculated, and in percent of the strongest line above 50 cm⁻¹, those areas are 2 at 33, 18 at 36 and under 1 at 38 cm⁻¹.", "By the unsettled areas, the line of largest area above 50 cm⁻¹, at 54 cm⁻¹ and of symmetry Ag, has an efficiency of 163457 × 10⁻⁹ per cm and steradian, and 94% of the area of all the lines above 50 cm⁻¹. Together, they have 173577 × 10⁻⁹ per cm and steradian.", "In the vibration at 54 cm⁻¹, with the largest move of an atom taken as 0.1 Å, the first-order changes of length include +0.01 to +0.02 Å for Sr–O (2.54 Å long) and −0.07 to +0.10 Å for Sr–Si (3.19 to 3.76 Å long, and changing most at 3.76).", "With a least direct gap of only 0.48 eV in r²SCAN+rVV10, the Raman strengths are rough, and in our test a gap of 1.2 eV gave ZnO the wrong strongest line. They grow fast as a gap narrows, so any error in the gap shows in them, and a laser of 2.33 eV that is near the real gap, or above it, gives other strengths, by resonance.", "A separate calculation of its harmonic spectrum, by frozen waves, found no imaginary mode at its own wavevectors.", "The remaining notes are on the crystal's structure and ground state.", "In r²SCAN+rVV10, a gap as narrow as this crystal's is often half the real one, or less."]}, "run_times": {"this_property": ["r²SCAN+rVV10 finite-difference Γ-point phonons with their ground state (20 atoms, 72 k-points): 3.5 min on 16 vCPUs (AMD EPYC).", "r²SCAN DFPT permittivity and Born charges with their ground state (20 atoms, 72 k-points, 576-point k-mesh for the density and further k-points of its own for the field's response): 4.7 min on 16 vCPUs (AMD EPYC).", "r²SCAN DFPT Raman tensors and χ⁽²⁾ with their ground state (20 atoms, 48 k-points, 567-point k-mesh for the density and further k-points of its own for the field's response): 83 min on 16 vCPUs (AMD EPYC).", "Together these used 24 vCPU-hours."]}}